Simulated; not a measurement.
{"formula": "ScMnCuSi2", "space_group": "I-4m2", "property": "magnetic ordering temperature, exchange couplings and magnons", "method": {"name": "r²SCAN linear response, with a classical Monte Carlo", "program": "The DFT code and UppASD 6.0.2"}, "notes": ["The spins are turned slightly, with all the electrons free to relax, and the energy is mapped on E = −Σ J e·e over pairs of unit vectors, so a positive J favours parallel spins.", "The Curie–Weiss temperature is much rougher than an ordering temperature, and can have the wrong sign where couplings compete.", "A coupling's neighbours are the number of such pairs that an atom of its first site has, on average.", "The remaining notes are on the crystal's structure and ground state.", "r²SCAN can give a metal moments that are too large, or that the real one lacks, and can choose the wrong order."], "caution": "Some of these results are doubtful; see the notes after them.", "structure": {"cell": {"a": 3.83, "c": 10.27}, "sites": [["Sc", "2a", 0, 0, 0], ["Mn", "2c", 0, 0.5, 0.25], ["Cu", "2d", 0, 0.5, 0.75], ["Si", "4e", 0, 0, 0.3879]], "relaxed_in": "r²SCAN", "starting_structure": "a calculated one from the Open Quantum Materials Database"}, "values": {"curie_temperature_K": 368, "mean_field_temperature_K": 525, "curie_weiss_temperature_K": 525, "model_keeps_the_order": true, "magnon_bandwidth_meV": 152, "mean_spins_with_what_they_induce_μB": {"Mn": 3.33}, "chief_couplings": [{"pair": "Mn–Mn", "distance_Å": 3.83, "neighbours": 4, "J_meV": -0.21}, {"pair": "Mn–Mn", "distance_Å": 5.42, "neighbours": 4, "J_meV": 7.4}, {"pair": "Mn–Mn", "distance_Å": 5.81, "neighbours": 8, "J_meV": 16.5}, {"pair": "Mn–Mn", "distance_Å": 7.94, "neighbours": 16, "J_meV": 0.7}, {"pair": "Mn–Mn", "distance_Å": 8.56, "neighbours": 8, "J_meV": -0.9}, {"pair": "Mn–Mn", "distance_Å": 9.61, "neighbours": 8, "J_meV": -2.9}, {"pair": "Mn–Mn", "distance_Å": 10.27, "neighbours": 2, "J_meV": 1.8}, {"pair": "Mn–Mn", "distance_Å": 10.83, "neighbours": 4, "J_meV": -2.5}]}, "ground_state": {"method": "r²SCAN", "program": "dft", "energy_above_hull_meV_per_atom": 63, "magnetic_order": "ferromagnetic"}, "notes_on_the_results": {"notes": ["In this calculation it is a metal. The moment on Sc (0.13 μB) counts as induced, and not as a spin. Induced moments are by Hirshfeld's partitioning.", "All of one atom's couplings add up to: Mn +136 meV. The model fades them out between 12 and 24 Å, and each sum is of the faded ones, though the chief couplings are given whole.", "In the model this order is stable against every small turn, so no spiral, canting or other order lies lower.", "Couplings that oppose this order cancel 34% of those that favour it. The Monte Carlo's figure is sensitive to errors in that share.", "The magnons are from linear spin-wave theory without anisotropy, and the stiffness D of ħω = Dq² is 176 meV Å², the geometric mean of three principal values that run from 87 to 720. That is an exchange stiffness A of 3.1 pJ/m. But the long waves depend too much on distant couplings for that to be given as a value. The higher magnons would be broadened by the electrons' spin flips.", "The response is on a k-mesh of 1,125 points, with a smearing of 0.1 eV.", "A metal's distant couplings converge slowly. In our test on 142 metals of up to 16 atoms, by the force theorem, a k-mesh 1.5 times as fine, with the couplings faded out by 36 Å, changed the mean-field temperature by a median 1%. It changed those stiffnesses and magnon speeds that we would give as values by a median 3%, and one in ten by over 14%, and it reversed the order's stability against small turns in 9 of the metals."]}, "run_times": {"this_property": ["r²SCAN single point (5 atoms, 200 k-points, spin-polarised, light settings): 9 s on 4 vCPUs (Intel Xeon).", "r²SCAN single point with exchange couplings (5 atoms, 1,125 k-points, spin-polarised): 9.3 min on 4 vCPUs (Intel Xeon).", "UppASD, classical Heisenberg Monte Carlo temperature scan with the model's ground state and spin waves (1 spin and 394 couplings per cell, supercells of some thousands of spins): 5.8 min on 2 vCPUs (AMD EPYC).", "Together these used 49 vCPU-minutes."]}}